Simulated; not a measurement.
{"material": "Ni(001) on In₂O₃(110) (bixbyite structure)", "family": "metal films on oxides and halides", "design": {"metal": "Ni(001)", "substrate": "In2O3(110)"}, "interface": "Ni(001) on In₂O₃(110) (bixbyite structure)", "metal_structure": "fcc", "model": "A clean film on a clean face, at 0 K. It is strained to a common cell with at least six of its atoms to a layer, and never to a smaller one or a multiple of that, even where the two lattices match, so it usually meets the face at many different sites. The work of adhesion is the work to part them, or twice the metal's surface energy if that is less. The contact angle follows from it by the Young–Dupré equation.", "method": "r²SCAN+rVV10 with PAW at 450 eV, in the DFT code. The learned potential PET-MAD searched for the face's reconstruction and the film's placing, and DFT relaxed the lowest that it found, with the ceramic's lower half held and the film's outer layers rigid. There is no dipole correction. Each material's crystal and surface energy, and an insulator's band edges, were calculated once beforehand, and aren't among this design's timed runs.", "check_against_measurements": {"summary": "The work of adhesion was compared with published wetting, mostly read at second hand (Harding 1970, Ogino 1973, Li 1992, Gladkikh 2015, and others). Nearly all is of liquid drops, whose works were divided by 0.78, the median ratio of the liquids' measured tensions to the calculated surface energies. On 46 pairs, changes were 0.73 J/m² off, against 0.84 for predicting none, but changes of substrate alone were no better than predicting none, and Fe, Co and Ni on silica came out about 1 J/m² too low. So the least change is supported only for a change of metal. A single contact angle, fitted to all pairs, does better, at 0.60. Pairs that reacted in the laboratory were left out, though some are allowed here, such as Ti on MgO. The angle was not scored, and the height and the barrier are unchecked. Three pairs that were found later, on Y₂O₃ and BaTiO₃, were missed by 0.4 to 0.6 J/m², and leave those figures nearly as they are. Only 16 of the listed crystals were compared, so the rest are unchecked, as are films of Sb, Bi and compounds.", "properties": {"work of adhesion": {"bar": "missed, with an error in a change of 0.73 J/m² where at most 0.45 was allowed, and 73% of signs right where 80% were needed", "least_change_taken_as_resolved": "0.8 J/m²"}}, "failed": {"a work of adhesion's change between two substrates": "an error in a change of 0.68 J/m², against a bar of 0.45 and 0.60 for predicting no change"}}, "warnings": ["A barrier below about 1 eV may be no barrier at all, since r²SCAN's Fermi level stops near its own conduction edge, which lies up to 0.8 eV below HSE06's.", "The pair was screened for reactions by a potential with no spin, which can miss this metal's."], "caution": "Some of these results are doubtful; see the notes after them.", "work_of_adhesion_J_per_m2": 2.22, "work_to_part_J_per_m2": 2.22, "work_to_part_before_sides_relax_J_per_m2": 3.08, "work_to_part_by_PET_MAD_J_per_m2": 1.8, "contact_angle_degrees": 104, "metal_surface_energy_J_per_m2": 2.91, "ceramic_surface_energy_mean_of_both_faces_J_per_m2": 1.53, "first_layer_above_highest_ceramic_atom_angstrom": 1.66, "first_layer_to_nearest_ceramic_atom": {"Ni–O": {"least_angstrom": 1.91, "mean_angstrom": 2.45}, "Ni–In": {"least_angstrom": 2.48, "mean_angstrom": 2.66}}, "area_angstrom2": 72.5, "film_principal_strains": [0.0331, -0.026], "angle_as_laid_between_film_shortest_in_plane_bond_and_face_shortest_repeat_degrees": 35.3, "k_mesh": [3, 3, 1], "electron_barrier_with_HSE06_edges_eV": -0.12, "ceramic_HSE06_gap_on_its_mesh_eV": 2.65, "barrier_range_over_the_middle_atoms_eV": 0.39, "barrier_definition": "The bulk's HSE06 conduction edge, lined up on the electrostatic potential at the slab's middle atoms, less the slab's r²SCAN+rVV10 Fermi level. The range is the span of those atoms' line-ups. That span is between single sites of a thin, relaxed slab, and isn't the mean's error. In 101 test designs the innermost atoms alone moved the mean by at most about 0.25 eV.", "bulk_HSE06_and_r2SCAN_edges_seconds_on_16_CPUs": 905, "structure_relaxed_by_PET_MAD": {"cell_angstrom": [[-2.924, 8.27, 0.0], [-8.772, 0.0, 0.0], [0.0, 0.0, 31.044]], "elements": ["O", "O", "In", "O", "In", "In", "O", "In", "O", "O", "In", "O", "O", "O", "In", "In", "O", "O", "O", "In", "O", "O", "In", "O", "In", "In", "O", "In", "O", "O", "In", "O", "O", "O", "In", "In", "O", "O", "O", "In", "O", "O", "In", "O", "In", "In", "O", "In", "O", "O", "In", "O", "O", "O", "In", "In", "O", "O", "O", "In", "O", "O", "In", "O", "In", "In", "O", "In", "O", "O", "In", "O", "O", "O", "In", "In", "O", "O", "O", "In", "Ni", "Ni", "Ni", "Ni", "Ni", "Ni", "Ni", "Ni", "Ni", "Ni", "Ni", "Ni", "Ni", "Ni", "Ni", "Ni", "Ni", "Ni", "Ni", "Ni", "Ni", "Ni", "Ni", "Ni", "Ni", "Ni", "Ni", "Ni", "Ni", "Ni", "Ni", "Ni", "Ni", "Ni", "Ni", "Ni", "Ni", "Ni", "Ni", "Ni", "Ni", "Ni", "Ni", "Ni", "Ni", "Ni", "Ni", "Ni"], "positions_angstrom": [[-2.297, 0.1, 5.5], [-5.029, 2.054, 5.558], [-7.102, 1.827, 5.794], [-2.67, 5.756, 5.714], [-7.319, 8.248, 5.914], [-10.227, 4.133, 5.922], [-9.108, 2.392, 5.707], [-4.64, 6.4, 6.093], [-6.766, 6.178, 6.046], [-9.488, 8.102, 6.023], [-1.639, 1.166, 7.237], [-9.19, 5.175, 7.426], [-6.83, 2.932, 7.524], [-2.48, 3.176, 7.482], [-4.596, 2.817, 7.577], [-10.438, 6.943, 7.495], [-4.889, 4.915, 7.729], [-3.763, 0.78, 7.808], [-3.724, 7.526, 7.733], [-7.096, 5.075, 7.827], [-9.633, 8.266, 9.02], [-0.692, 1.842, 9.082], [-10.03, 3.982, 9.168], [-6.516, 6.555, 9.336], [-7.315, 2.078, 9.428], [-4.37, 6.202, 9.388], [-2.23, 5.849, 9.417], [-4.593, 0.147, 9.639], [-5.168, 2.296, 9.661], [-7.938, 4.162, 9.713], [-10.425, 7.364, 10.9], [-4.986, 4.893, 11.02], [-2.061, 3.374, 11.035], [-3.862, 7.481, 11.066], [-1.264, 1.314, 11.177], [-7.112, 5.449, 11.177], [-3.351, 0.905, 11.279], [-7.818, 1.244, 11.336], [-8.344, 7.261, 11.34], [-4.188, 2.961, 11.419], [-8.07, 4.229, 12.671], [-10.724, 6.223, 12.707], [-4.183, 6.062, 12.703], [-5.419, 1.913, 12.952], [-1.463, 4.123, 12.981], [-4.377, 0.001, 12.956], [-6.272, 6.362, 13.038], [-7.505, 2.186, 13.232], [-0.942, 2.025, 13.26], [-3.616, 4.024, 13.336], [-7.509, 5.293, 14.487], [-3.346, 1.02, 14.629], [-3.851, 7.021, 14.594], [-8.335, 7.37, 14.678], [-10.411, 6.959, 14.72], [-4.593, 2.819, 14.787], [-7.829, 0.804, 14.955], [-9.618, 4.861, 14.961], [-6.713, 3.368, 15.011], [-1.258, 0.895, 15.015], [-3.731, 4.062, 16.344], [-6.465, 6.001, 16.198], [-7.087, 8.133, 16.301], [-9.549, 2.357, 16.651], [-4.316, 6.165, 16.512], [-7.345, 2.082, 16.651], [-5.179, 1.686, 16.67], [-1.62, 4.281, 16.871], [-10.959, 6.448, 16.796], [-2.055, -0.075, 16.862], [-4.569, 3.15, 18.152], [-7.903, 0.827, 18.327], [-7.74, 7.513, 18.3], [-6.725, 3.382, 18.282], [-7.006, 5.464, 18.164], [-1.316, 1.105, 18.387], [-9.079, 5.095, 18.368], [-4.849, 5.428, 18.494], [-2.506, 3.51, 18.841], [-9.896, 7.175, 18.44], [-9.765, 11.694, 20.21], [-7.765, 10.421, 20.516], [-5.801, 9.113, 20.457], [-13.142, 11.135, 20.282], [-11.126, 9.688, 20.218], [-9.208, 8.416, 20.594], [-7.23, 7.233, 20.203], [-8.188, 14.008, 20.287], [-6.269, 12.572, 20.376], [-12.63, 7.707, 20.49], [-10.708, 6.349, 20.633], [-11.754, 13.187, 20.264], [-9.963, 13.541, 21.958], [-8.034, 12.209, 22.05], [-6.053, 10.836, 22.116], [-13.346, 12.838, 22.122], [-11.419, 11.492, 22.0], [-9.496, 10.167, 22.118], [-7.496, 8.736, 22.151], [-5.613, 7.319, 22.072], [-3.665, 5.939, 22.128], [-12.852, 9.48, 22.073], [-10.937, 8.085, 22.156], [-8.921, 6.645, 22.107], [-9.714, 11.842, 23.81], [-7.765, 10.464, 23.81], [-5.816, 9.085, 23.81], [-13.126, 11.153, 23.81], [-11.176, 9.774, 23.81], [-9.227, 8.396, 23.81], [-7.278, 7.018, 23.81], [-8.252, 13.909, 23.81], [-6.303, 12.531, 23.81], [-12.638, 7.707, 23.81], [-10.689, 6.329, 23.81], [-11.664, 13.22, 23.81], [-9.958, 13.565, 25.544], [-8.009, 12.186, 25.544], [-6.06, 10.808, 25.544], [-13.369, 12.876, 25.544], [-11.42, 11.497, 25.544], [-9.471, 10.119, 25.544], [-7.522, 8.741, 25.544], [-5.572, 7.362, 25.544], [-3.623, 5.984, 25.544], [-12.882, 9.43, 25.544], [-10.933, 8.052, 25.544], [-8.983, 6.673, 25.544]]}, "structure_relaxed_by_DFT": {"cell_angstrom": [[-2.924, 8.27, 0.0], [-8.772, 0.0, 0.0], [0.0, 0.0, 31.044]], "elements": ["O", "O", "In", "O", "In", "In", "O", "In", "O", "O", "In", "O", "O", "O", "In", "In", "O", "O", "O", "In", "O", "O", "In", "O", "In", "In", "O", "In", "O", "O", "In", "O", "O", "O", "In", "In", "O", "O", "O", "In", "O", "O", "In", "O", "In", "In", "O", "In", "O", "O", "In", "O", "O", "O", "In", "In", "O", "O", "O", "In", "O", "O", "In", "O", "In", "In", "O", "In", "O", "O", "In", "O", "O", "O", "In", "In", "O", "O", "O", "In", "Ni", "Ni", "Ni", "Ni", "Ni", "Ni", "Ni", "Ni", "Ni", "Ni", "Ni", "Ni", "Ni", "Ni", "Ni", "Ni", "Ni", "Ni", "Ni", "Ni", "Ni", "Ni", "Ni", "Ni", "Ni", "Ni", "Ni", "Ni", "Ni", "Ni", "Ni", "Ni", "Ni", "Ni", "Ni", "Ni", "Ni", "Ni", "Ni", "Ni", "Ni", "Ni", "Ni", "Ni", "Ni", "Ni", "Ni", "Ni"], "positions_angstrom": [[-2.297, 0.1, 5.5], [-5.029, 2.054, 5.558], [-7.102, 1.827, 5.794], [-2.67, 5.756, 5.714], [-7.319, 8.248, 5.914], [-10.227, 4.133, 5.922], [-9.108, 2.392, 5.707], [-4.64, 6.4, 6.093], [-6.766, 6.178, 6.046], [-9.488, 8.102, 6.023], [-1.639, 1.166, 7.237], [-9.19, 5.175, 7.426], [-6.83, 2.932, 7.524], [-2.48, 3.176, 7.482], [-4.596, 2.817, 7.577], [-10.438, 6.943, 7.495], [-4.889, 4.915, 7.729], [-3.763, 0.78, 7.808], [-3.724, 7.526, 7.733], [-7.096, 5.075, 7.827], [-9.633, 8.266, 9.02], [-0.692, 1.842, 9.082], [-10.03, 3.982, 9.168], [-6.516, 6.555, 9.336], [-7.315, 2.078, 9.428], [-4.37, 6.202, 9.388], [-2.23, 5.849, 9.417], [-4.593, 0.147, 9.639], [-5.168, 2.296, 9.661], [-7.938, 4.162, 9.713], [-10.425, 7.364, 10.9], [-4.986, 4.893, 11.02], [-2.061, 3.374, 11.035], [-3.862, 7.481, 11.066], [-1.264, 1.314, 11.177], [-7.112, 5.449, 11.177], [-3.351, 0.905, 11.279], [-7.818, 1.244, 11.336], [-8.344, 7.261, 11.34], [-4.188, 2.961, 11.419], [-8.068, 4.233, 12.653], [-10.724, 6.222, 12.686], [-4.18, 6.058, 12.711], [-5.42, 1.908, 12.929], [-1.455, 4.12, 12.981], [-4.371, -0.003, 12.961], [-6.268, 6.355, 13.029], [-7.504, 2.192, 13.231], [-0.942, 2.019, 13.241], [-3.611, 4.016, 13.31], [-7.496, 5.294, 14.499], [-3.332, 1.007, 14.604], [-3.853, 7.008, 14.588], [-8.32, 7.347, 14.666], [-10.406, 6.962, 14.703], [-4.59, 2.817, 14.763], [-7.815, 0.8, 14.918], [-9.611, 4.866, 14.929], [-6.716, 3.374, 14.967], [-1.246, 0.875, 14.998], [-3.744, 4.064, 16.291], [-6.43, 5.991, 16.232], [-7.07, 8.128, 16.286], [-9.543, 2.354, 16.575], [-4.298, 6.156, 16.549], [-7.347, 2.108, 16.632], [-5.194, 1.674, 16.577], [-1.613, 4.286, 16.838], [-10.958, 6.458, 16.749], [-2.039, -0.072, 16.862], [-4.555, 3.06, 18.091], [-7.898, 0.878, 18.303], [-7.797, 7.569, 18.222], [-6.683, 3.435, 18.201], [-6.986, 5.508, 18.207], [-1.324, 1.178, 18.353], [-9.054, 5.117, 18.278], [-4.631, 5.359, 18.602], [-2.466, 3.444, 18.682], [-9.919, 7.193, 18.395], [-9.768, 11.841, 20.205], [-7.808, 10.537, 20.513], [-5.866, 9.212, 20.449], [-13.173, 11.256, 20.283], [-11.206, 9.859, 20.22], [-9.274, 8.551, 20.534], [-7.303, 7.304, 20.175], [-8.324, 14.137, 20.28], [-6.328, 12.776, 20.114], [-12.7, 7.828, 20.488], [-10.771, 6.491, 20.612], [-11.82, 13.319, 20.245], [-10.034, 13.674, 21.971], [-8.08, 12.335, 22.015], [-6.104, 10.982, 22.058], [-13.436, 12.966, 22.066], [-11.474, 11.628, 22.003], [-9.546, 10.285, 22.094], [-7.562, 8.849, 22.117], [-5.668, 7.452, 22.073], [-3.73, 6.063, 22.085], [-12.921, 9.595, 22.07], [-10.991, 8.225, 22.12], [-8.998, 6.789, 22.072], [-9.774, 11.972, 23.808], [-7.825, 10.594, 23.808], [-5.876, 9.216, 23.808], [-13.186, 11.283, 23.808], [-11.236, 9.905, 23.808], [-9.287, 8.527, 23.808], [-7.338, 7.148, 23.808], [-8.312, 14.04, 23.808], [-6.363, 12.662, 23.808], [-12.698, 7.838, 23.808], [-10.749, 6.459, 23.808], [-11.724, 13.351, 23.808], [-10.018, 13.695, 25.541], [-8.069, 12.317, 25.541], [-6.119, 10.939, 25.541], [-13.429, 13.006, 25.541], [-11.48, 11.628, 25.541], [-9.531, 10.25, 25.541], [-7.581, 8.871, 25.541], [-5.632, 7.493, 25.541], [-3.683, 6.115, 25.541], [-12.942, 9.56, 25.541], [-10.993, 8.182, 25.541], [-9.043, 6.804, 25.541]]}, "notes_on_the_results": {"known_limit": "The size of a negative barrier is unsure. Such a value says only that this method finds no barrier, with r²SCAN+rVV10's Fermi level above even HSE06's bulk conduction edge. Electrons can then enter the ceramic and bend its bands over 1 to 3 nm, so the value depends on the depth at which it's read, which here is the middle of a thin slab. On TiO₂ and titanates, and less so on NaTaO₃ and WO₃, a negative value may come more from the line-up than from bending, as it depends on which atoms place the edge. Which atoms place the edge correctly wasn't established."}, "run_times": ["search of a film's placings with PET-MAD (128 atoms): 138 s on 16 vCPUs (AMD EPYC).", "r²SCAN+rVV10 relaxation of a slab (128 atoms): 1,883 s on 60 vCPUs (AMD EPYC).", "r²SCAN+rVV10 relaxation of a slab, 4 runs (48 to 80 atoms): 68 to 1,586 s each on 16 vCPUs (AMD EPYC, Intel Xeon).", "r²SCAN+rVV10 levels of a slab (128 atoms): 192 s on 60 vCPUs (AMD EPYC)."]}